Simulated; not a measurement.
{"formula": "TlScSnTe3", "space_group": "P2_1/m", "property": "orbital make-up of the electronic states", "method": {"name": "r²SCAN+rVV10, with Löwdin's projections of the states", "program": "our DFT code", "known_error": "In our tests on 61 crystals, our DFT code and VASP agreed within 0.05 eV on a centre and 1 point on a share nine times in ten, but another choice of orbitals often changes a share by 10 to 60% of itself, and typically moves a centre by 0.1 eV, or by 0.3 for an early metal's d and 0.7 for a metal's p."}, "notes": ["Our DFT code projects the states on free atoms' orbitals, made orthogonal by Löwdin's method, and our own script averages over energy, so counts and shares are approximate.", "A shell's centre is the mean energy of the middle 80% of its filled states, over all its element's atoms, and its marks are the means around their 10% and 90% points. Its count includes its share of the bonds, so a formally empty shell has one too.", "Energies are from the valence-band top, and states are counted down to −17 eV. A shell may have gaps between its marks, so its centre is a mean and needn't be a level. Weight in a distant band can pull a mark far out, and the centre too.", "The shares of the highest filled and the lowest empty state are means over any states that are degenerate with them. Those within 0.3 eV can differ, since a flatter band nearby can outweigh that state.", "The rest of the states lies in shells that aren't named, such as most elements' outer s, or in no orbital, as between the atoms. Most metals' empty p shells aren't projected on, so their neighbours' counts and shares take in part of that weight.", "The d shell of Sc is wide enough to take in part of the neighbours' states, so its weight in the filled states can be too high.", "These states are calculated without spin–orbit coupling, which would split Sn 5p, Te 5p and Tl 6p, and could mix or swap the make-up of the band edges.", "The remaining notes are on the crystal's structure and ground state.", "The ground state's two gaps alone don't show whether spin–orbit coupling has inverted the bands.", "With spin–orbit coupling a gap in r²SCAN+rVV10 is usually too narrow, unless the bands are inverted, so it needn't be nearer the real one than the gap without."], "caution": "The crystal's structure or ground state is in some doubt; see the notes after the results.", "values": {"filled_shells": {"Tl 6s": {"electrons_per_atom": 1.9, "centre_eV": -5.81, "lower_mark_eV": -7.2, "upper_mark_eV": -2.3}, "Tl 6p": {"electrons_per_atom": 1.0, "centre_eV": null, "lower_mark_eV": null, "upper_mark_eV": -1.9}, "Sc 3d": {"electrons_per_atom": 1.7, "centre_eV": -2.71, "lower_mark_eV": null, "upper_mark_eV": -1.6}, "Sn 5s": {"electrons_per_atom": 1.6, "centre_eV": -7.1, "lower_mark_eV": -11.0, "upper_mark_eV": -1.8}, "Sn 5p": {"electrons_per_atom": 2.2, "centre_eV": null, "lower_mark_eV": null, "upper_mark_eV": -1.8}, "Te 5s": {"electrons_per_atom": 1.8, "centre_eV": -11.47, "lower_mark_eV": -12.3, "upper_mark_eV": -8.6}, "Te 5p": {"electrons_per_atom": 4.5, "centre_eV": -2.85, "lower_mark_eV": -5.1, "upper_mark_eV": -1.4}}, "shares_within_0.3_eV_of_the_valence_band_top_percent": {"Te 5p": 59, "Sn 5s": 18, "Sn 5p": 8, "Sc 3d": 8, "Tl 6p": 2, "Te 5s": 1, "Tl 6s": 1, "the rest": 3}, "shares_within_0.3_eV_of_the_conduction_band_bottom_percent": {"Tl 6p": 36, "Sn 5p": 24, "Sc 3d": 15, "Te 5p": 11, "Sn 5s": 4, "Te 5s": 4, "Tl 6s": 1, "the rest": 5}, "shares_of_the_highest_filled_state_percent": {"Te 5p": 60, "Sn 5s": 15, "Sc 3d": 9, "Sn 5p": 7, "Tl 6p": 2, "Te 5s": 1, "Tl 6s": 1, "the rest": 4}, "shares_of_the_lowest_empty_state_percent": {"Tl 6p": 43, "Sn 5p": 26, "Te 5p": 9, "Sc 3d": 7, "Sn 5s": 7, "Te 5s": 4, "the rest": 4}}, "structure": {"cell": {"a": 9.497, "b": 4.26, "c": 9.804, "beta": 102.12}, "sites": [["Tl", "2e", 0.1761, 0.25, 0.2017], ["Sc", "2e", 0.6388, 0.25, 0.1559], ["Sn", "2e", 0.1288, 0.25, 0.5394], ["Te", "2e", 0.1374, 0.25, 0.8362], ["Te", "2e", 0.5749, 0.25, 0.8548], ["Te", "2e", 0.6613, 0.25, 0.4605]], "relaxed_in": "r²SCAN+rVV10", "starting_structure": "a calculated one from the Alexandria database"}, "ground_state": {"method": "r²SCAN+rVV10", "program": "our DFT code", "energy_above_hull_meV_per_atom": 31, "magnetic_order": "none"}, "notes_on_the_results": {"notes": ["Part of Tl 6p lies far down, among the s bands, which pull its lower mark down to −11.7 eV, and can pull its centre too, which comes out at −4.88 eV, so neither is given as a value.", "Part of Sn 5p lies far down, among the s bands, which pull its lower mark down to −10.6 eV, and can pull its centre too, which comes out at −4.23 eV, so neither is given as a value.", "Part of Sc 3d lies far down, among the s bands, which pull its lower mark down to −7.4 eV, so that isn't given as a value.", "The remaining notes are on the crystal's structure and ground state.", "In r²SCAN+rVV10, a gap as narrow as this crystal's is often half the real one, or less."]}, "run_times": {"this_property": ["Our DFT code, r²SCAN+rVV10 single point with density of states (12 atoms, 84 k-points, 468-point k-mesh for the density of states): 51 s on 16 vCPUs (Intel Xeon)."]}}